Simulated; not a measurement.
{"defect": "a dangling bond on Si, backed by two Si and one Ge (a centre of the Pb family)", "passivant": "Cl", "place": "0.9 Å into the Si₀.₅Ge₀.₅ from interface 1, strained Si₀.₅Ge₀.₅(001) under SiO₂", "stack": "SiO₂ on strained Si₀.₅Ge₀.₅(001)", "series": ["one dangling bond's passivants (at H106, a dangling bond on Si, backed by two Si and one Ge (a centre of the Pb family)) in a stack of SiO₂ on strained Si₀.₅Ge₀.₅(001), by the passivant", "Cl on the dangling bonds in a stack of SiO₂ on strained Si₀.₅Ge₀.₅(001)", "Cl, at the dangling bond that H106 leaves in a stack of SiO₂ on Si(001) (model 3), and in stacks of the same bonding, by the channel's share of Ge"], "model": "The clean cell has 208 atoms and is 10.9 × 10.9 Å in the plane. It repeats 18 Å of Si₀.₅Ge₀.₅ and 12 Å of amorphous SiO₂, with no vacuum. In the plane the Si₀.₅Ge₀.₅ has r²SCAN's lattice constant of Si (a = 5.444 Å). The alloy is ordered, but its atoms that bond to the film's anions are all Si, and so are those that bear H. Its band edges are those of a 16-atom cell, which in r²SCAN lay within 0.06 eV (about 10% of the gap) of the mean of six random 64-atom ones. The film is one small, fully bonded network of about 2.2 g/cm³, which stands in for the glass. The channel's atoms with one, two and three bonds to O number 2, 5 and 2 at interface 1, and 2, 5 and 0 at interface 2. The cell has the bonds of a model of SiO₂ on Si(001). That is one of 48 networks that were annealed by switching bonds under a model of springs, with six H atoms on chosen sorts of site. The learned potential PET-MAD relaxed the lowest, and r²SCAN chose among eight for a low energy, a clean gap, a small field in the channel and a usual density. The cell was aged until 47 anneals and pushes with PET-MAD proposed nothing that r²SCAN put 0.01 eV lower. r²SCAN then relaxed its atoms and its period. A real interface has many local structures, and this is only one. The disorder of so small a cell leaves a built-in field of about 0.5 V/nm in the film, in HSE06, which shifts its levels with depth.", "method": "Plane-wave PAW DFT in our DFT code, with waves that fade out about a cutoff of 510 eV and end at 561, the one k-point (¼, ¼, ¼) and 0.01 eV of Gaussian smearing. The meta-GGA r²SCAN and the screened hybrid HSE06 each relaxed all the atoms, at a fixed lattice. The learned potential PET-MAD, which knows no charge, relaxed 10 starts of the bare defect and 40 with the passivant, and proposed their forms. Rough neutral single points, and then the relaxed states' orbitals, suggested which charges could be stable with the Fermi level between about -1.6 and 2.5 eV on HSE06's scale below. No charge past ±4 was tried, nor past ±2 in a cell that differs from the clean one only by an O atom or an added H. r²SCAN relaxed the likeliest forms, and any that were built by rule, with the charge +1, 0 or −1 when bare and 0 with the passivant. In each charge that the passivated one held, it also relaxed any new form among the lowest two that another learned potential found from those forms and 32 or more distortions. For the passivated defect that search had two rounds, whose starts and forms are counted together, repeats included. The second had more and other distortions, and handed up to twice as many forms to r²SCAN. HSE06 relaxed the lowest of them, and further starts. Each charge's lowest state was then solved again with a free spin and a search for lower electronic states. A charge counts only if it stays at the defect, and its periodic images are removed by this study's own solution of Komsa and Pasquarello's model for layered dielectrics. The single points are only of the charges that HSE06 holds. So small a cell can't show a shallow level. A layer's band edges are calculated apart, in the same functional on a k-mesh, and lined up by the potential at its inner atoms. They are the bulk material's, and lack a thin layer's confinement, though a monolayer's are those of the lone sheet. A crystal's have r²SCAN's shift from spin–orbit coupling, which nothing else has, and a glass's lie in the tails of its bands. No energy has vibrations or temperature.", "known_errors": "Against 10 measured activation energies of H₂'s reaction with dangling bonds and of the H's loss, with zero-point terms, HSE06 was 0.35 eV off on average (16% of their size). That missed our marks, but beat predicting no change between like cases. The others' mean misses were: HISS 0.36 eV (17%), r²SCAN 0.39 eV (18%). At the Si and Ge of a channel, its barriers counted from H₂ in the gas were on average 0.33 eV too low (21%), and its energies to free an H atom 0.48 eV too high (18%). Some of the measured barriers count from H₂ dissolved in the oxide, which could move that first error by 0.1 eV (6%) either way. Those are all in Si, SiGe, SiC or SiO₂, and no other material's, passivant's or step's energy was checked. r²SCAN's anharmonic X–H stretches were on average 2.6% from 12 measured ones, some of them on free surfaces. That failed our check, as it did no better between like cases than predicting no change. Against 10 measured levels of dangling bonds at Si and SiC under SiO₂, HSE06 was 0.58 eV off on average (28% of the gap). That failed our check, as it did no better between like cases than predicting no change. On Si its +1/0 levels were on average 0.31 eV too low (28%), and its 0/−1 levels 0.13 eV too high (12%). On SiC those of a C adatom over a second-layer C, which may not be the measured centre, were 2.01 eV too high (62%). Against 46 measured levels of main-group defects in bulk crystals, placed in the middle of such stacks' channels, HSE06 gave a value for 43, and was 0.13 eV off on average (7% of the gap). That missed our marks, but beat predicting no change between like cases. Against 24 measured levels of transition metals placed likewise, HSE06 was 0.18 eV off on average (13% of the gap). That passed our check. Against 9 measured levels in insulators, which are less surely assigned, HSE06 gave a value for 7, and was 0.54 eV off on average (8% of the insulator's calculated gap), mostly too low. That missed our marks, but beat predicting no change between like cases. Against 36 measured valence offsets at insulators, HSE06 was 0.73 eV off on average (36% of their size), mostly too low. That missed our marks, but beat predicting no change between like cases. HSE06's isotropic hyperfine couplings were a median of 22% from 9 measured ones. That missed our marks, but beat predicting no change between like cases. This stack's HSE06 barrier for electrons from Si₀.₅Ge₀.₅ into amorphous SiO₂, as a mean over its interfaces, is 0.70 eV (23%) under one laboratory's measurement. A 4×4 k-mesh moved r²SCAN's formation energies of seven defects by up to 0.03 eV (about 1%) in a stack on Si that is 12 Å wide, and a Si vacancy's by 0.18 eV (about 5%) in one of 11 Å. The search for forms had one round unless the method says two, and it can miss a lower one, above all in a glass. After one round, a harder search put some charge over 0.1 eV lower in r²SCAN in 18 of 70 random defects, by 0.55 eV on average (19% of those formation energies) and up to 1.3. After two, a third round did so in 8 of 50 others, by 0.47 eV on average (23% of those formation energies) and up to 1.0. A state with fewer than two unpaired electrons had our DFT code's light search for lower electronic states, and its standard one lowered none of 180 such states. In 139 defects, VASP's r²SCAN levels on the same structures differed by 0.02 eV on average (0.8% of the first layer's HSE06 gap). In 73 cases drawn at random, a wider search from another seed found a passivated form over 0.1 eV lower in r²SCAN for 21, by up to 3.44 eV (74% of its binding energy). In 69 cases, VASP's r²SCAN binding energy on the same structures differed by 0.03 eV on average (0.5%).", "notes": ["The stack was built round an H atom at this site, so a larger passivant may have less room than one that was there as the insulator grew.", "In each charge the search preferred forms in which the passivant stays as a cap on that atom. One with other bonds can be lower.", "Bare: At a level outside the gap of Si₀.₅Ge₀.₅, one of the two charges would in time give its carrier to those bands. It stays at the defect here, since this thin cell's gap is wider or its own atoms hold it.", "With the passivant: No other charge was run, as no form had an orbital at the defect that could take one in that range. This cell can't show a shallow level."], "conventions": "Edges, levels and orbitals count from each functional's own valence edge of Si₀.₅Ge₀.₅, where that layer comes nearest to the bare defect. A built-in field makes that edge vary with depth, which moves any energy that changes the charge. A binding energy is what it takes to remove the passivant, and a reaction energy is negative where passivation gives energy off. An energy at an edge or at mid-gap has the Fermi level there in Si₀.₅Ge₀.₅, and each defect in its lowest held charge. Atoms keep their numbers in the clean stack, added ones follow those, and z runs across the layers. Each near atom is at its periodic image nearest the defect, so a bond may cross the cell's edge. An IAO charge is an atom's charge in our DFT code's intrinsic atomic orbitals.", "band_edges_eV": {"HSE06": {"Si₀.₅Ge₀.₅": {"valence": 0.0, "conduction": 0.74}, "amorphous SiO₂": {"valence": -3.99, "conduction": 3.48}}, "HISS": {"Si₀.₅Ge₀.₅": {"valence": 0.0, "conduction": 0.98}, "amorphous SiO₂": {"valence": -4.53, "conduction": 4.01}}, "TASK": {"Si₀.₅Ge₀.₅": {"valence": 0.0, "conduction": 0.72}, "amorphous SiO₂": {"valence": -3.8, "conduction": 4.69}}, "r²SCAN": {"Si₀.₅Ge₀.₅": {"valence": 0.0, "conduction": 0.42}, "amorphous SiO₂": {"valence": -3.37, "conduction": 2.99}}, "G₀W₀ from HSE06, in the bulk crystal, on HSE06's scale, with no like correction to the defect's levels": {"known_error": "G₀W₀'s edges aren't shown to be better than the hybrids'. It has no vertex terms or vibrations, its gap of Si is 1.41 eV, or 26% over the 1.12 measured at room temperature, and a start from r²SCAN made seven crystals' gaps 6 to 15% narrower.", "Si₀.₅Ge₀.₅": {"valence": -0.55, "conduction": 0.43}}}, "binding_energy_eV": {"against a free Cl atom": {"with both in charge 0": {"HSE06": 3.8, "HISS": 3.86, "r²SCAN": 3.95}, "at the valence edge": {"HSE06": 3.8, "HISS": 3.86, "r²SCAN": 3.95}, "at mid-gap": {"HSE06": 3.74, "HISS": 3.86, "r²SCAN": 3.84}, "at the conduction edge": {"HSE06": 3.37, "HISS": 3.5, "r²SCAN": 3.63}}}, "reaction_energy_at_mid-gap_eV": {"exchanging atoms with Cl₂ molecules": {"HSE06": -2.43, "HISS": -2.65, "r²SCAN": -2.54}, "from HCl, giving off 1/2 H₂": {"HSE06": -1.46, "HISS": -1.64, "r²SCAN": -1.58}}, "effect on the gap of Si₀.₅Ge₀.₅": {"bare, it has a deep level in the gap; with the passivant, it is neutral across the gap": ["HSE06", "HISS", "r²SCAN"]}, "lowest_held_charges_as_the_Fermi_level_rises_through_that_gap": {"bare": {"HSE06": ["0", "−1"], "HISS": ["0", "−1"], "TASK": ["0", "−1"], "r²SCAN": ["0", "−1"]}, "passivated": {"HSE06": ["0"], "HISS": ["0"], "r²SCAN": ["0"]}}, "charge_transition_levels_eV": {"bare": {"+1/0": {"HSE06": -0.37, "HISS": -0.34, "TASK": -0.56}, "0/−1": {"HSE06": 0.3, "HISS": 0.62, "TASK": 0.09, "r²SCAN": 0.1}}, "passivated": "No deep level was found."}, "agreement_of_the_functionals": {"spread_of_the_binding_energy_at_mid-gap": "0.12 eV, or 3% of HSE06's binding energy", "all_give_the_reaction_with_the_elements_one_sign": true, "all_give_one_effect_on_the_gap": true}, "bare_at_mid-gap_in_HSE06": [{"charge": "−1", "net_spin_moment_mu_B": 0, "atoms": [{"atom": "Si100", "bonds_angstrom": {"Si105": 2.309, "Si92": 2.338, "Ge93": 2.435}, "bond_angles_degrees": [90.0, 100.4, 102.4], "iao_charge": -0.28, "iao_charge_in_the_clean_stack": 0.06}], "largest_move_of_a_host_atom_angstrom": {"within 5 Å": 0.42, "beyond": 0.05}, "localised_orbitals": [{"eV": -0.02, "spin": "both", "filling": 1.0, "share_on_the_near_atoms": 0.61, "largest_shares": {"Si100": 0.31, "Si105": 0.06, "Ge103": 0.05}}], "included_correction_for_periodic_images_eV": 0.05}], "passivated_in_HSE06": [{"charge": "0", "net_spin_moment_mu_B": 0, "atoms": [{"atom": "Cl209", "bonds_angstrom": {"Si100": 2.073}, "iao_charge": -0.27}, {"atom": "Si100", "bonds_angstrom": {"Cl209": 2.073, "Si105": 2.291, "Si92": 2.315, "Ge93": 2.398}, "bond_angles_degrees": [99.1, 101.6, 110.7, 112.7, 113.0, 118.9], "iao_charge": 0.27, "iao_charge_in_the_clean_stack": 0.06}], "new_bonds_angstrom": {"Si100–Cl209": 2.07}, "largest_move_of_a_host_atom_angstrom": {"within 5 Å": 0.14, "beyond": 0.1}, "included_correction_for_periodic_images_eV": 0.0, "near_atoms_angstrom": {"Cl209": [-0.61, 0.53, 0.65], "Si100": [0.61, -0.53, -0.65], "Si105": [1.99, -1.53, 0.88], "Si92": [-0.65, -1.86, -2.06], "Ge93": [2.15, 0.88, -1.83], "O174": [2.52, -0.2, 1.71], "O107": [-2.45, 1.85, -1.48], "O200": [1.39, -2.54, 2.03], "O190": [-2.34, -2.83, 0.68], "O108": [-1.22, 3.6, -0.33], "O172": [1.21, 1.65, 3.27], "Si99": [-1.62, -3.45, -0.64], "Si135": [2.2, 0.38, 3.2], "Ge82": [0.7, 2.27, -3.18], "O197": [-3.22, 2.17, 1.01], "Si97": [-2.71, 2.94, -0.32], "O192": [-2.77, 0.81, 3.19], "Ge103": [3.57, -2.89, -0.25], "Si138": [-3.45, 2.16, 2.6]}}], "run_times": ["r²SCAN relaxation in our DFT code, 6 runs (207 to 208 atoms): 57 to 195 s each on 16 vCPUs (AMD EPYC).", "search of the defect's forms with the learned potential PET-MAD, 3 runs (207 to 208 atoms): 131 to 148 s each on 16 vCPUs (AMD EPYC, Intel Xeon).", "r²SCAN single point with a search for lower states in our DFT code, 5 runs (207 to 208 atoms): 113 to 352 s each on 16 vCPUs (AMD EPYC).", "r²SCAN rough single points on the proposed forms in our DFT code, 3 runs (207 to 208 atoms): 35 to 168 s each on 16 vCPUs (AMD EPYC, Intel Xeon, Intel Xeon Platinum 8259CL).", "HSE06 relaxation in our DFT code (208 atoms): 292 s on 16 vCPUs (AMD EPYC).", "HSE06 single point with a search for lower states in our DFT code, 3 runs (207 to 208 atoms): 31 to 33 s each on one H200.", "HSE06 relaxation in our DFT code, 2 runs (207 atoms): 13 to 28 s each on one H200.", "HSE06 relaxation in our DFT code, 2 runs (207 to 208 atoms): 18 to 24 s each on one H100.", "HSE06 single point with a search for lower states in our DFT code, 2 runs (207 to 208 atoms): 40 to 42 s each on one H100.", "HISS single point with a search for lower states in our DFT code, 3 runs (207 atoms): 61 to 65 s each on one H200.", "HISS single point with a search for lower states in our DFT code, 2 runs (208 atoms): 54 to 64 s each on one H100.", "TASK single point with a search for lower states in our DFT code, 4 runs (207 to 208 atoms): 99 to 508 s each on 16 vCPUs (AMD EPYC).", "r²SCAN relaxation in our DFT code, 2 runs (208 atoms): 11 to 15 s each on one H100.", "relaxations with a learned potential, and not DFT, 2 runs (208 atoms): 4 to 5 s each on one shared H100.", "r²SCAN single point with a search for lower states in our DFT code (208 atoms): 11 s on one H100."]}